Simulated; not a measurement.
{"formula": "WMnCoIr", "space_group": "Pmmm", "property": "magnetic ground state among collinear orders", "method": {"name": "r²SCAN", "program": "dft", "known_error": "On metals of V to Ni other than oxides and halides in our tests, it told rightly whether a magnet has a net moment or is an antiferromagnet in 82 of 96, made strong magnets' net moments 14% too large on average, and gave moments to 13 of 22 that have no magnetic order. Its competing phases and elements may have used any of our builds. Put on one zero, their energies agreed within 0.13 meV per atom in nine of ten, but about one magnetic run in fifty ended in another state."}, "notes": ["The moments are spins alone, and a site's is that within a sphere whose radius is about 0.4 of its atom's shortest bond.", "The values with spin–orbit coupling rest on a further run, with no atom moved and the spins started along c. All the others leave it out.", "Moments that are too large can reverse the polarisation's sign, as they do in iron.", "r²SCAN puts the magnetic metals Cr, Fe and Co too low in energy beside many of their compounds, so one that has been made can seem unstable, most of all where that element is among its competing phases.", "In our tests r²SCAN made most magnetic metals' net moments too large, a few by over half. A weak moment can be several times too large, and even a large one may not be real."], "caution": "Some of these results are doubtful; see the notes after them.", "values": {"magnetic_order": "ferrimagnetic", "kind_of_order_is_decided_in_this_method": true, "net_moment_μB_per_formula_unit": 0.9, "magnetisation_T": 0.2, "site_moments_μB": {"W": -0.45, "Mn": 2.75, "Co": -1.29, "Ir": -0.06}, "spin_polarisation_at_fermi_level_percent": -3, "with_spin_orbit": {"sizes_of_spin_moments_μB": {"W": 0.44, "Mn": 2.73, "Co": 1.28}, "net_spin_moment_μB_per_formula_unit": 0.92}, "without_it_on_the_same_k_points": {"sizes_of_spin_moments_μB": {"W": 0.45, "Mn": 2.74, "Co": 1.28}, "net_spin_moment_μB_per_formula_unit": 0.91}, "list_of_orders": [{"order": "the ground state's order (spins opposed in all of the Co–Mn pairs at 2.68 Å, none of the Mn–Mn pairs at 3.66 Å and none at 3.79 Å)", "energy_meV_per_magnetic_atom": 0}, {"order": "spins opposed in all of the Co–Mn pairs at 2.68 Å, all of the Mn–Mn pairs at 3.66 Å and none at 3.79 Å", "energy_meV_per_magnetic_atom": 93}, {"order": "spins opposed in half of the Co–Mn pairs at 2.68 Å, none of the Mn–Mn pairs at 3.66 Å and half at 3.79 Å", "energy_meV_per_magnetic_atom": 127}]}, "structure": {"cell": {"a": 3.663, "b": 3.786, "c": 3.789}, "sites": [["W", "1a", 0, 0, 0], ["Mn", "1f", 0.5, 0.5, 0], ["Co", "1d", 0.5, 0, 0.5], ["Ir", "1g", 0, 0.5, 0.5]], "relaxed_in": "r²SCAN", "starting_structure": "a calculated one from the Alexandria database"}, "ground_state": {"method": "r²SCAN", "program": "dft", "energy_above_hull_meV_per_atom": 151}, "notes_on_the_results": {"notes": ["By their coarse meshes of k-points, the list's energies can be several meV off.", "The polarisation is averaged over about 0.1 eV, and is negative since it favours the minority spin.", "Spins are opposed in all of the Co–Mn pairs at 2.68 Å and in none of the Co–Co pairs at 3.66 Å.", "This is the lowest state found from 13 collinear starts. The list's distances and energies, per Mn or Co atom, are from rougher runs with fewer k-points, on the structure relaxed from parallel spins. Some spins of a parallel start turned over by themselves, so there is no relaxed parallel state to compare with. The list leaves out further states, from +134 up."]}}